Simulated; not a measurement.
{"formula": "Zr3O3N2", "space_group": "Cmcm", "property": "electric field gradients and quadrupole couplings", "method": {"name": "r²SCAN", "program": "dft", "known_error": "In our tests on 74 crystals, 83 quadrupole couplings of various elements lay typically 10% from the measured ones, and within 25% four times in five, though small ones can be far off."}, "notes": ["The gradients are for atoms at rest. Vzz is the tensor's principal value of largest size. A coupling is the size of eQVzz/h, for the isotope's tabulated quadrupole moment Q (Stone, IAEA, INDC(NDS)-0833, 2021). A site's number counts its element's sites in the structure's order.", "The remaining notes are on the crystal's structure and ground state.", "The gap in r²SCAN is typically 20 to 30% too narrow, by our tests."], "values": {"sites": {"Zr1": {"Vzz_1e21_V_per_m2": -11.2, "asymmetry": 0.67, "isotope": "91Zr", "quadrupole_coupling_size_MHz": 47.8, "highest_NQR_line_MHz": 13.3}, "Zr2": {"Vzz_1e21_V_per_m2": 8.56, "asymmetry": 0.16, "isotope": "91Zr", "quadrupole_coupling_size_MHz": 36.4, "highest_NQR_line_MHz": 10.9}, "O1": {"Vzz_1e21_V_per_m2": 0.23, "asymmetry": 0.24, "isotope": "17O", "quadrupole_coupling_size_MHz": 0.142, "highest_NQR_line_MHz": 0.042}, "O2": {"Vzz_1e21_V_per_m2": -1.38, "asymmetry": 0.3, "isotope": "17O", "quadrupole_coupling_size_MHz": 0.857, "highest_NQR_line_MHz": 0.253}, "N": {"Vzz_1e21_V_per_m2": 0.73, "asymmetry": 0.75, "Vzz_axis": "at 78° to its shortest bond (to Zr)", "isotope": "14N", "quadrupole_coupling_size_MHz": 0.359, "highest_NQR_line_MHz": 0.336}}}, "structure": {"cell": {"a": 4.048, "b": 10.643, "c": 10.646}, "sites": [["Zr", "4c", 0, 0.1909, 0.25], ["Zr", "8f", 0, 0.1434, 0.5577], ["O", "4c", 0, 0.753, 0.25], ["O", "8f", 0, 0.0436, 0.1156], ["N", "8f", 0, 0.2987, 0.0789]], "relaxed_in": "r²SCAN", "starting_structure": "a calculated one from the Materials Project"}, "ground_state": {"method": "r²SCAN", "program": "dft", "energy_above_hull_meV_per_atom": 7, "magnetic_order": "none"}, "notes_on_the_results": {"notes": ["By Löwdin's projections, N's p orbital along the axis of Vzz holds 1.44 electrons, and the two across it 1.44 each on average. These counts move charge from anions to cations, so they compare only between sites with like neighbours, and to about 0.03 electron. In our tests an imbalance of under 0.2 electron followed the gradient poorly."]}, "run_times": {"this_property": ["r²SCAN single point with electric field gradients (16 atoms, 180 k-points): 14 s on 4 vCPUs (AMD EPYC).", "r²SCAN single point (16 atoms, 180 k-points): 20 s on 4 vCPUs (AMD EPYC).", "Together these used 2.3 vCPU-minutes."]}}